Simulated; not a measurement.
{"series": "The single Shockley stacking fault (3,1) on (0 0 0 1) in 4H-SiC, by normal strain", "what_changes": "the normal strain", "about": "These values are gathered from the members' own records, and the series may have further members that aren't given here. A pair of members is compared in the methods that have both. The methods disagree on it if two put it in opposite orders, each by more than any stated margin, and it's otherwise too close to tell if one is within that margin. Signs are counted likewise. A percentage is null where the mean size is within the margin. Agreement between methods doesn't show that they're right.", "quantities": [{"quantity": "the fault's energy, in mJ/m²", "methods_and_checks": [{"for": ["−3% of normal strain", "+3% of normal strain"], "about": "r²SCAN relaxed a member in the DFT code, with plane waves and PAW, and any other functional is a single point on that structure, scaled to its own volume but for HSE06 and TASK. The strain lies along the normal, with the plane's lattice held. Every functional's energy is at r²SCAN's constant normal stress, and counts the work done against that, which is most of the strain's effect, so their agreement on it says little. Against measured intrinsic, I2 and single Shockley faults in 20 semiconductors, the median error was 10% (6 mJ/m²) in r²SCAN, 11% in HSE06, 18% in PBEsol and 29% in LDA. r²SCAN missed by a factor of 1.7 to 4.6 in ZnO, where it was low, and in GaN, InN, BeO, ZnS and ZnSe, where it was high. Other stackings' energies weren't checked. The effect of strain or of carriers hasn't been checked against measurements."}, {"for": ["none"], "about": "r²SCAN relaxed a member in the DFT code, with plane waves and PAW, and any other functional is a single point on that structure, scaled to its own volume but for HSE06 and TASK. Against measured intrinsic, I2 and single Shockley faults in 20 semiconductors, the median error was 10% (6 mJ/m²) in r²SCAN, 11% in HSE06, 18% in PBEsol and 29% in LDA. r²SCAN missed by a factor of 1.7 to 4.6 in ZnO, where it was low, and in GaN, InN, BeO, ZnS and ZnSe, where it was high. Other stackings' energies weren't checked."}], "members": [{"member": "−3% of normal strain", "r2SCAN": 18.0, "HSE06": 17.8, "PBEsol": 21.0, "LDA": 21.4}, {"member": "none", "r2SCAN": 15.0, "HSE06": 14.7, "PBEsol": 17.4, "LDA": 17.8}, {"member": "+3% of normal strain", "r2SCAN": 13.0, "HSE06": 12.5, "PBEsol": 15.1, "LDA": 15.6}], "agreement": {"margin": 2.0, "all methods": {"on_each_member's_sign": {"agree": 3, "disagree": 0}, "on_each_pair's_order": {"agree": 2, "disagree": 0, "too_close_to_tell": 1}}, "HSE06 against r2SCAN": {"on_each_member's_sign": {"agree": 3, "disagree": 0}, "on_each_pair's_order": {"agree": 2, "disagree": 0, "too_close_to_tell": 1}, "mean_difference": -0.333, "mean_absolute_difference_as_percent_of_the_mean_size": 2.2, "mean_absolute_difference_in_changes_between_members_as_percent_of_their_mean_size": 6.0}, "PBEsol against r2SCAN": {"on_each_member's_sign": {"agree": 3, "disagree": 0}, "on_each_pair's_order": {"agree": 2, "disagree": 0, "too_close_to_tell": 1}, "mean_difference": 2.5, "mean_absolute_difference_as_percent_of_the_mean_size": 16.3, "mean_absolute_difference_in_changes_between_members_as_percent_of_their_mean_size": 18.0}, "LDA against r2SCAN": {"on_each_member's_sign": {"agree": 3, "disagree": 0}, "on_each_pair's_order": {"agree": 2, "disagree": 0, "too_close_to_tell": 1}, "mean_difference": 2.93, "mean_absolute_difference_as_percent_of_the_mean_size": 19.1, "mean_absolute_difference_in_changes_between_members_as_percent_of_their_mean_size": 16.0}}}, {"quantity": "the narrowing of the gap in the repeated cell, in eV", "methods_and_checks": [{"for": ["−3% of normal strain", "+3% of normal strain"], "about": "Repeating the fault confines an edge that it doesn't bind, which lessens a narrowing or makes it negative. A lone fault has no such part. r²SCAN relaxed a member in the DFT code, with plane waves and PAW, and any other functional is a single point on that structure, scaled to its own volume but for HSE06 and TASK. Against 12 measured falls of an exciton's energy at stacking faults, HSE06's narrowing had a median error of 23% (0.03 eV). It was within 15% for six of seven faults in 4H-SiC and 78% too large for the (4,1) fault, and 31 to 52% too small in GaN, ZnO and GaAs. Other boundaries' levels weren't checked. Cells half as long again moved five narrowings by 0.02 eV (14%) on average, and more than doubled 3C-SiC's, which is polar. The effect of strain or of carriers hasn't been checked against measurements."}, {"for": ["none"], "about": "Repeating the fault confines an edge that it doesn't bind, which lessens a narrowing or makes it negative. A lone fault has no such part. r²SCAN relaxed a member in the DFT code, with plane waves and PAW, and any other functional is a single point on that structure, scaled to its own volume but for HSE06 and TASK. Against 12 measured falls of an exciton's energy at stacking faults, HSE06's narrowing had a median error of 23% (0.03 eV). It was within 15% for six of seven faults in 4H-SiC and 78% too large for the (4,1) fault, and 31 to 52% too small in GaN, ZnO and GaAs. Other boundaries' levels weren't checked. Cells half as long again moved five narrowings by 0.02 eV (14%) on average, and more than doubled 3C-SiC's, which is polar."}], "members": [{"member": "−3% of normal strain", "HSE06": 0.282, "r2SCAN": 0.279, "TASK": 0.354}, {"member": "none", "HSE06": 0.224, "r2SCAN": 0.21, "TASK": 0.225}, {"member": "+3% of normal strain", "HSE06": 0.127, "r2SCAN": 0.115, "TASK": 0.13}], "agreement": {"margin": 0.01, "all methods": {"on_each_member's_sign": {"agree": 3, "disagree": 0}, "on_each_pair's_order": {"agree": 3, "disagree": 0}}, "r2SCAN against HSE06": {"on_each_member's_sign": {"agree": 3, "disagree": 0}, "on_each_pair's_order": {"agree": 3, "disagree": 0}, "mean_difference": -0.00967, "mean_absolute_difference_as_percent_of_the_mean_size": 4.6, "mean_absolute_difference_in_changes_between_members_as_percent_of_their_mean_size": 7.1}, "TASK against HSE06": {"on_each_member's_sign": {"agree": 3, "disagree": 0}, "on_each_pair's_order": {"agree": 3, "disagree": 0}, "mean_difference": 0.0253, "mean_absolute_difference_as_percent_of_the_mean_size": 12.0, "mean_absolute_difference_in_changes_between_members_as_percent_of_their_mean_size": 45.8}}}]}